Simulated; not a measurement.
{"formula": "Ti2TaVC4", "space_group": "P2/m", "property": "relaxed structure and formation energy", "method": {"name": "r²SCAN", "program": "dft", "known_error": "On magnetic metals in our tests, it missed measured formation enthalpies by 0.08 eV per atom and volumes by 2% on average. Its competing phases and elements may have used any of our builds. Put on one zero, their energies agreed within 0.13 meV per atom in nine of ten, but about one magnetic run in fifty ended in another state."}, "notes": ["A learned potential took the relaxation's first steps, and DFT finished it. No distortion of lower symmetry was looked for, except any that an order of spins or orbitals brings, so the crystal may be unstable against one.", "The values with spin–orbit coupling rest on a further run, with no atom moved and the spins started along c. All the others leave it out.", "The hull is built from a list of measured and predicted phases of these elements, in the same method. Most of those were relaxed by a learned potential and then loosely by DFT, which in a few left the potential's cell as it was.", "In our tests the cohesive energies of 22 transition metals missed by 0.4 eV per atom on average, and a compound carries its elements' errors in proportion.", "The states at the Fermi level are averaged over about 0.1 eV.", "A label such as Ti1 counts that element's sites, in the structure's order.", "Our list of phases has no other structure of this formula, so none was compared."], "caution": "Some of these results are doubtful; see the notes after them.", "values": {"formation_energy_eV_per_atom": -0.816, "energy_above_hull_meV_per_atom": 48, "cohesive_energy_eV_per_atom": 7.37, "band_gap_eV": 0.0, "states_at_fermi_level_per_eV_per_atom": 0.36, "unenhanced_sommerfeld_coefficient_mJ_per_K2_per_mol_of_atoms": 0.84, "density_g_per_cm3": 7.72, "volume_Å3_per_atom": 10.11, "magnetic_order": "ferromagnetic", "kind_of_order_is_decided_in_this_method": false, "net_moment_μB_per_formula_unit": 0.37, "formation_energy_with_spin_orbit_eV_per_atom": -0.815, "band_gap_with_spin_orbit_eV": 0.0, "states_at_fermi_level_with_spin_orbit_per_eV_per_atom": 0.35, "dimensions_of_bonding": 3, "is_polar": false, "nearest_neighbours_Å": {"V–C": 2.14, "Ti–C": 2.15, "Ta–C": 2.17}, "neighbours": {"Ti1": "6 C (2 at 2.18 and 4 at 2.19 Å), 6 Ti (4 at 3.05 and 2 at 3.06 Å), 2 V at 3.06 Å and 4 Ta at 3.06 Å [TiC₆ octahedron]", "Ti2": "6 C at 2.15 Å, 6 Ti (4 at 3.05 and 2 at 3.06 Å), 2 Ta at 3.06 Å and 4 V at 3.06 Å [TiC₆ octahedron]", "Ta": "6 C (2 at 2.17 and 4 at 2.18 Å), 4 V at 3.05 Å, 6 Ti at 3.06 Å and 2 Ta at 3.06 Å [TaC₆ octahedron]", "V": "6 C at 2.14 Å, 4 Ta at 3.05 Å, 6 Ti at 3.06 Å and 2 V at 3.06 Å [VC₆ octahedron]", "C1": "1 V at 2.14 Å, 3 Ti (2 at 2.15 and 1 at 2.18 Å) and 2 Ta at 2.18 Å", "C2": "2 V at 2.14 Å, 3 Ti (1 at 2.15 and 2 at 2.19 Å) and 1 Ta at 2.17 Å"}, "lowest_mixture_of_other_formulas": [{"formula": "Ti2TaC3", "space_group": "Pnma", "share_of_atoms": 0.75, "formation_energy_eV_per_atom": -0.95, "structure_is_from": "Alexandria"}, {"formula": "V6C5", "space_group": "P3_112", "share_of_atoms": 0.229, "formation_energy_eV_per_atom": -0.662, "structure_is_from": "the Materials Project"}, {"formula": "C", "share_of_atoms": 0.021}], "energy_above_that_mixture_meV_per_atom": 48}, "structure": {"cell": {"a": 5.284, "b": 3.059, "c": 5.304, "beta": 109.46}, "sites": [["Ti", "1a", 0, 0, 0], ["Ti", "1e", 0.5, 0.5, 0], ["Ta", "1f", 0, 0.5, 0.5], ["V", "1g", 0.5, 0, 0.5], ["C", "2m", 0.2555, 0, 0.7508], ["C", "2n", 0.2572, 0.5, 0.2542]], "relaxed_in": "r²SCAN", "before_relaxation": {"source": "a calculated one from the Alexandria database", "space_group": "P2/m", "cell": {"a": 5.299, "b": 3.069, "c": 5.317, "beta": 109.39}, "sites": [["Ti", "1a", 0, 0, 0], ["Ti", "1e", 0.5, 0.5, 0], ["Ta", "1f", 0, 0.5, 0.5], ["V", "1g", 0.5, 0, 0.5], ["C", "2m", 0.2561, 0, 0.7511], ["C", "2n", 0.2576, 0.5, 0.254]]}}, "notes_on_the_results": {"notes": ["Through its 6 C, Ti1 shares edges with 6 Ti, 4 Ta and 2 V, and corners with 6 V. Through its 6 C, Ti2 shares edges with 6 Ti, 2 Ta and 4 V, and corners with 6 Ta. Through its 6 C, Ta shares edges with 6 Ti, 2 Ta and 4 V, and corners with 6 Ti. Through its 6 C, V shares edges with 6 Ti, 4 Ta and 2 V, and corners with 6 Ti.", "The formation energy is relative to ω-Ti (lower in r²SCAN than its usual form), bcc Ta, bcc V and graphite.", "The magnetic order is undecided, since the lowest states are too close to rank with confidence. DFT often gives a metal weak moments that the real one lacks, so this one's may not be real."]}, "run_times": {"relaxation_and_ground_state": ["The learned potential PET-OMat, first guess at the structure, which DFT may not use (8 atoms): 7 s on 4 vCPUs (AMD EPYC).", "r²SCAN single point, 8 runs (8 atoms): from 8 s (120 k-points, spin-polarised) to 23 s (384 k-points, spin-polarised, light settings) on 4 vCPUs (Intel Xeon), summing to 2.2 min.", "r²SCAN single point, 8 runs (spin-polarised): from 7 s (16 atoms, 192 k-points, light settings) to 46 s (32 atoms, 96 k-points, light settings) on 16 vCPUs, summing to 2.0 min.", "r²SCAN relaxation, 2 runs (5 steps): 12 s (8 atoms, 432 k-points, spin-polarised) and 12 s (16 atoms, 512 k-points) on 16 vCPUs (AMD EPYC).", "r²SCAN single point, 3 runs (16 atoms, spin-polarised): from 27 s (192 k-points, light settings) to 95 s (512 k-points) on 16 vCPUs, summing to 3.5 min.", "r²SCAN single point with band energies (8 atoms, 1,024 k-points, bands at 710 k-points, spin-polarised): 13 s on 16 vCPUs (AMD EPYC).", "r²SCAN single point with density of states (8 atoms, 250 k-points, 2,000-point k-mesh for the density of states, spin-polarised): 26 s on 16 vCPUs (Intel Xeon).", "r²SCAN+SOC single point with density of states (8 atoms, 250 k-points, 2,000-point k-mesh for the density of states): 38 s on 16 vCPUs (AMD EPYC).", "Together these used 2.1 vCPU-hours."]}}